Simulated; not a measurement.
{"formula": "Cs2KAs", "space_group": "P6_3/mmc", "property": "relaxed structure and formation energy", "method": {"name": "r²SCAN+rVV10", "program": "dft"}, "notes": ["A learned potential took the relaxation's first steps, and DFT finished it. No distortion of lower symmetry was looked for, except any that an order of spins or orbitals brings, so the crystal may be unstable against one.", "The hull is built from a list of measured and predicted phases of these elements, in the same method. Most of those were relaxed by a learned potential and then loosely by DFT, which in a few left the potential's cell as it was.", "The formation energy is relative to bcc Cs, bcc K and grey As."], "caution": "Some of these results are doubtful; see the notes after them.", "values": {"formation_energy_eV_per_atom": -0.479, "energy_above_hull_meV_per_atom": 0, "cohesive_energy_eV_per_atom": 1.86, "band_gap_eV": 0.38, "gap_is_direct": false, "least_direct_gap_eV": 0.58, "density_g_per_cm3": 3.68, "volume_Å3_per_atom": 42.83, "magnetic_order": "none", "dimensions_of_bonding": 3, "is_polar": false, "nearest_neighbours_Å": {"K–As": 3.39, "Cs–Cs": 3.79}, "neighbours": {"Cs": "4 Cs (1 at 3.79 and 3 at 3.90 Å), 4 As (1 at 3.83 and 3 at 3.89 Å) and 3 K at 3.89 Å [CsAs₄ tetrahedron, angles 98 to 119°]", "K": "3 As at 3.39 Å and 6 Cs at 3.89 Å", "As": "3 K at 3.39 Å and 8 Cs (2 at 3.83 and 6 at 3.89 Å)"}, "lowest_mixture_of_other_formulas": [{"formula": "Cs3As", "space_group": "P6_3cm", "share_of_atoms": 0.5, "formation_energy_eV_per_atom": -0.464, "structure_is_from": "the Materials Project"}, {"formula": "CsK2As", "space_group": "Fm-3m", "share_of_atoms": 0.5, "formation_energy_eV_per_atom": -0.481, "structure_is_from": "the Materials Project"}], "energy_above_that_mixture_meV_per_atom": -6}, "structure": {"cell": {"a": 5.879, "c": 11.448}, "sites": [["Cs", "4f", "1/3", "2/3", 0.5843], ["K", "2b", 0, 0, 0.25], ["As", "2c", "1/3", "2/3", 0.25]], "relaxed_in": "r²SCAN+rVV10", "before_relaxation": {"source": "a calculated one, made by putting other elements into a structure from the Materials Project or the Crystallography Open Database and relaxing it with the learned potential PET-OMat", "space_group": "P6_3/mmc", "cell": {"a": 6.056, "c": 11.736}, "sites": [["Cs", "4f", "1/3", "2/3", 0.584], ["K", "2b", 0, 0, 0.25], ["As", "2c", "1/3", "2/3", 0.25]]}}, "notes_on_the_results": {"notes": ["With a gap as narrow as this crystal's, r²SCAN+rVV10 can put the wrong valley lowest, as it does in Ge.", "Learned potentials relaxed some other structures of this formula and put them higher, and DFT didn't calculate them. The nearest is in space group Pmmn, and is estimated to lie about 70 meV per atom higher.", "The relaxed crystal is itself among the listed phases, one from OQMD.", "No moments survive from a start with parallel spins.", "The band gap is indirect, from M to Γ. The least direct gap lies at Γ.", "In r²SCAN+rVV10, a gap as narrow as this crystal's is often half the real one, or less."], "on_the_method": {"known_error": "On compounds with a large volume per atom in our tests, it missed measured formation enthalpies by 0.06 eV per atom and volumes by 1.7% on average. Its competing phases and elements may have used any of our builds. Put on one zero, their energies agreed within 0.13 meV per atom in nine of ten, but about one magnetic run in fifty ended in another state."}}, "run_times": {"relaxation_and_ground_state": ["The learned potential PET-MAD, first guess at the structure, which DFT may not use (8 atoms): 10 s on 4 vCPUs (AMD EPYC).", "r²SCAN+rVV10 single point, 3 runs (8 atoms): from 9 s (75 k-points, light settings) to 15 s (32 k-points, spin-polarised) on 4 vCPUs (Intel Xeon), summing to 36 s.", "r²SCAN+rVV10 relaxation (8 atoms, 75 k-points, 5 steps): 17 s on 4 vCPUs (Intel Xeon).", "r²SCAN+rVV10 relaxation (8 atoms, 196 k-points, 2 steps): 4 s on 16 vCPUs (AMD EPYC).", "r²SCAN+rVV10 single point with band energies (8 atoms, 81 k-points, bands at 57 k-points): 4 s on 16 vCPUs (AMD EPYC).", "r²SCAN+rVV10 single point with band energies, 2 runs (8 atoms, 81 k-points): 13 s (bands at 10 k-points) and 17 s (bands at 18 k-points) on 4 vCPUs (Intel Xeon).", "Together these used 8.3 vCPU-minutes."]}}